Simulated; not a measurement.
{"formula": "Sc4InSnC2", "space_group": "P-6m2", "property": "orbital make-up of the electronic states", "method": {"name": "r²SCAN, with Löwdin's projections of the states", "program": "our DFT code", "known_error": "In our tests on 61 crystals, our DFT code and VASP agreed within 0.05 eV on a centre and 1 point on a share nine times in ten, but another choice of orbitals often changes a share by 10 to 60% of itself, and typically moves a centre by 0.1 eV, or by 0.3 for an early metal's d and 0.7 for a metal's p."}, "notes": ["Our DFT code projects the states on free atoms' orbitals, made orthogonal by Löwdin's method, and our own script averages over energy, so counts and shares are approximate.", "A shell's centre is the mean energy of the middle 80% of its filled states, over all its element's atoms, and its marks are the means around their 10% and 90% points. Its count includes its share of the bonds, so a formally empty shell has one too.", "Energies are from the Fermi level, and states are counted down to −17 eV. A shell may have gaps between its marks, so its centre is a mean and needn't be a level. Weight in a distant band can pull a mark far out, and the centre too.", "Densities of states are of both spins, and are converged to about 5%, except beside narrow peaks and in dips. Those at the Fermi level are averaged over about 0.1 eV, so beside a steep edge they take in its tail.", "The rest of the states lies in shells that aren't named, such as most elements' outer s, or in no orbital, as between the atoms. Most metals' empty p shells aren't projected on, so their neighbours' counts and shares take in part of that weight.", "The d shell of Sc is wide enough to take in part of the neighbours' states, so its weight in the filled states and at the Fermi level can be too high.", "These states are calculated without spin–orbit coupling, which would split In 5p and Sn 5p."], "structure": {"cell": {"a": 3.364, "c": 15.009}, "sites": [["Sc", "2g", 0, 0, 0.3332], ["Sc", "2h", "1/3", "2/3", 0.171], ["In", "1a", 0, 0, 0], ["Sn", "1d", "1/3", "2/3", 0.5], ["C", "2i", "2/3", "1/3", 0.2536]], "relaxed_in": "r²SCAN", "starting_structure": "a calculated one from the Open Quantum Materials Database"}, "values": {"filled_shells": {"Sc 3d": {"electrons_per_atom": 1.7, "centre_eV": null, "lower_mark_eV": null, "upper_mark_eV": -0.6}, "In 5s": {"electrons_per_atom": 1.3, "centre_eV": -4.96, "lower_mark_eV": -7.5, "upper_mark_eV": -1.9}, "In 5p": {"electrons_per_atom": 2.4, "centre_eV": -1.93, "lower_mark_eV": null, "upper_mark_eV": -0.4}, "Sn 5s": {"electrons_per_atom": 1.5, "centre_eV": -7.03, "lower_mark_eV": -9.3, "upper_mark_eV": -3.1}, "Sn 5p": {"electrons_per_atom": 2.9, "centre_eV": -2.37, "lower_mark_eV": null, "upper_mark_eV": -0.8}, "C 2p": {"electrons_per_atom": 3.5, "centre_eV": -2.13, "lower_mark_eV": -3.4, "upper_mark_eV": -1.3}}, "states_at_the_fermi_level_per_eV_per_atom": 0.19, "mean_states_per_eV_per_atom_in_ranges_from_the_fermi_level": {"−1.5 to 0 eV": 0.57, "−0.3 to 0 eV": 0.24, "0 to 0.3 eV": 0.41, "0 to 1.5 eV": 0.39}, "shares_at_the_fermi_level_percent": {"Sc 3d": 55, "In 5p": 17, "Sn 5p": 17, "In 5s": 4, "Sn 5s": 2, "C 2p": 2, "the rest": 5}, "states_at_the_fermi_level_per_eV_per_atom_of_its_element": {"Sc 3d": 0.2, "In 5s": 0.053, "In 5p": 0.25, "Sn 5s": 0.029, "Sn 5p": 0.25, "C 2p": 0.012}}, "ground_state": {"method": "r²SCAN", "program": "our DFT code", "energy_above_hull_meV_per_atom": 3, "magnetic_order": "none"}, "notes_on_the_results": {"notes": ["Part of Sc 3d lies far down, among the s bands, which pull its lower mark down to −7.1 eV, and can pull its centre too, which comes out at −2.16 eV, so neither is given as a value.", "Part of In 5p lies far down, among the s bands, which pull its lower mark down to −6.0 eV, so that isn't given as a value.", "Part of Sn 5p lies far down, among the s bands, which pull its lower mark down to −6.3 eV, so that isn't given as a value.", "Within 1.5 eV of the Fermi level the density of states, per eV and atom and averaged over about 0.1 eV, is highest (1.48) at −1.45 eV. It stays above half of that from −1.93 to −1.12 eV, which reaches beyond those 1.5 eV. Within 1.5 eV of the Fermi level it is lowest (0.19) at the Fermi level."]}, "run_times": {"this_property": ["Our DFT code, r²SCAN single point with density of states (8 atoms, 432 k-points, 2,420-point k-mesh for the density of states): 51 s on 4 vCPUs (AMD EPYC)."]}}